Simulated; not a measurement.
{"series": "Permittivity and gap: rock-salt MgO with 2 Be for Mg in 16 formula units, with its cations in a quasi-random order, as a (hkl) film clamped to the lattice of VN", "what_changes": "the film's plane", "about": "These values are gathered from the members' own records, and the series may have further members that aren't given here. A pair of members is compared in the methods that have both. The methods disagree on it if two put it in opposite orders, each by more than any stated margin, and it's otherwise too close to tell if one is within that margin. Signs are counted likewise. A percentage is null where the mean size is within the margin. Agreement between methods doesn't show that they're right.", "quantities": [{"quantity": "1000 over the static permittivity normal to the film", "methods_and_checks": ["DFT in VASP at 0 K, in small ordered cells, from structures that the learned potential PET-MAD proposed. Each functional has its own relaxations. Of the checks against measurements that bear on such cells, r²SCAN+rVV10 passed 2 and missed 2, as the members' records say. It missed the check of changes with doping and alloying. A doped cell is one arrangement in one shape of cell, either of which can decide the sign of a change. Measured films of about Mg₁₃Be₃O₁₆ have a permittivity of 18 (Lee and others), nearly twice MgO's, which this method misses: r²SCAN+rVV10 gives about 9.6, against MgO's 9.5."], "members": [{"member": "(001)", "note": "By formal charges, its ions' shifts give a polarisation in µC/cm² of 19.2 in r²SCAN+rVV10, 18.5 in PBEsol and 17.8 in the LDA.", "r²SCAN+rVV10": 91.4, "PBEsol": 75.8, "LDA": 85.6}, {"member": "(111)", "note": "By formal charges, its ions' shifts give a polarisation in µC/cm² of 18.1 in r²SCAN+rVV10, 16.1 in PBEsol and 16.1 in the LDA.", "r²SCAN+rVV10": 108.3, "PBEsol": 100.4, "LDA": 104.2}], "agreement": {"margin": 0.8, "all methods": {"on_each_member's_sign": {"agree": 2, "disagree": 0}, "on_each_pair's_order": {"agree": 1, "disagree": 0}}, "PBEsol against r²SCAN+rVV10": {"on_each_member's_sign": {"agree": 2, "disagree": 0}, "on_each_pair's_order": {"agree": 1, "disagree": 0}, "mean_difference": -11.8, "mean_absolute_difference_as_percent_of_the_mean_size": 11.8, "mean_absolute_difference_in_changes_between_members_as_percent_of_their_mean_size": 45.6}, "LDA against r²SCAN+rVV10": {"on_each_member's_sign": {"agree": 2, "disagree": 0}, "on_each_pair's_order": {"agree": 1, "disagree": 0}, "mean_difference": -4.95, "mean_absolute_difference_as_percent_of_the_mean_size": 5.0, "mean_absolute_difference_in_changes_between_members_as_percent_of_their_mean_size": 10.1}}}, {"quantity": "1000 over the mean static permittivity", "methods_and_checks": ["DFT in VASP at 0 K, in small ordered cells, from structures that the learned potential PET-MAD proposed. Each functional has its own relaxations. Of the checks against measurements that bear on such cells, r²SCAN+rVV10 passed 2 and missed 2, as the members' records say. It missed the check of changes with doping and alloying. A doped cell is one arrangement in one shape of cell, either of which can decide the sign of a change. Measured films of about Mg₁₃Be₃O₁₆ have a permittivity of 18 (Lee and others), nearly twice MgO's, which this method misses: r²SCAN+rVV10 gives about 9.6, against MgO's 9.5."], "members": [{"member": "(001)", "note": "By formal charges, its ions' shifts give a polarisation in µC/cm² of 19.2 in r²SCAN+rVV10, 18.5 in PBEsol and 17.8 in the LDA.", "r²SCAN+rVV10": 102.9, "PBEsol": 90.8, "LDA": 96.0}, {"member": "(111)", "note": "By formal charges, its ions' shifts give a polarisation in µC/cm² of 18.1 in r²SCAN+rVV10, 16.1 in PBEsol and 16.1 in the LDA.", "r²SCAN+rVV10": 105.3, "PBEsol": 96.4, "LDA": 100.1}], "agreement": {"margin": 0.8, "all methods": {"on_each_member's_sign": {"agree": 2, "disagree": 0}, "on_each_pair's_order": {"agree": 1, "disagree": 0}}, "PBEsol against r²SCAN+rVV10": {"on_each_member's_sign": {"agree": 2, "disagree": 0}, "on_each_pair's_order": {"agree": 1, "disagree": 0}, "mean_difference": -10.5, "mean_absolute_difference_as_percent_of_the_mean_size": 10.1, "mean_absolute_difference_in_changes_between_members_as_percent_of_their_mean_size": 133.3}, "LDA against r²SCAN+rVV10": {"on_each_member's_sign": {"agree": 2, "disagree": 0}, "on_each_pair's_order": {"agree": 1, "disagree": 0}, "mean_difference": -6.05, "mean_absolute_difference_as_percent_of_the_mean_size": 5.8, "mean_absolute_difference_in_changes_between_members_as_percent_of_their_mean_size": 70.8}}}, {"quantity": "the permittivity between fields of ±1 MV/cm normal to the film", "methods_and_checks": ["DFT in VASP at 0 K, in small ordered cells, from structures that the learned potential PET-MAD proposed. Each functional has its own relaxations. For such cells it has no check against measurements. A doped cell is one arrangement in one shape of cell, either of which can decide the sign of a change."], "members": [{"member": "(001)", "r²SCAN+rVV10": 10.9, "PBEsol": 13.2, "LDA": 11.7}, {"member": "(111)", "r²SCAN+rVV10": 9.22, "PBEsol": 9.97, "LDA": 9.61}], "agreement": {"margin": 0.3, "all methods": {"on_each_member's_sign": {"agree": 2, "disagree": 0}, "on_each_pair's_order": {"agree": 1, "disagree": 0}}, "PBEsol against r²SCAN+rVV10": {"on_each_member's_sign": {"agree": 2, "disagree": 0}, "on_each_pair's_order": {"agree": 1, "disagree": 0}, "mean_difference": 1.52, "mean_absolute_difference_as_percent_of_the_mean_size": 15.2, "mean_absolute_difference_in_changes_between_members_as_percent_of_their_mean_size": 92.3}, "LDA against r²SCAN+rVV10": {"on_each_member's_sign": {"agree": 2, "disagree": 0}, "on_each_pair's_order": {"agree": 1, "disagree": 0}, "mean_difference": 0.595, "mean_absolute_difference_as_percent_of_the_mean_size": 5.9, "mean_absolute_difference_in_changes_between_members_as_percent_of_their_mean_size": 24.4}}}, {"quantity": "the gap, in eV", "methods_and_checks": ["DFT in VASP at 0 K, in small ordered cells, from structures that the learned potential PET-MAD proposed. Each functional has its own relaxations, but for the hybrids and any G₀W₀, which are on the r²SCAN+rVV10 structures. Of the checks against measurements that bear on such cells, HSE06 passed 1 and missed none, as the members' records say. A doped cell is one arrangement in one shape of cell, either of which can decide the sign of a change."], "members": [{"member": "(001)", "r²SCAN+rVV10": 5.73, "PBEsol": 4.81, "LDA": 5.17, "HSE06": 6.67, "dielectric-dependent hybrid": 8.09}, {"member": "(111)", "r²SCAN+rVV10": 5.76, "PBEsol": 4.83, "LDA": 5.18, "HSE06": 6.7, "dielectric-dependent hybrid": 8.13}], "agreement": {"margin": 0.02, "all methods": {"on_each_member's_sign": {"agree": 2, "disagree": 0}, "on_each_pair's_order": {"agree": 0, "disagree": 0, "too_close_to_tell": 1}}, "PBEsol against r²SCAN+rVV10": {"on_each_member's_sign": {"agree": 2, "disagree": 0}, "on_each_pair's_order": {"agree": 0, "disagree": 0, "too_close_to_tell": 1}, "mean_difference": -0.925, "mean_absolute_difference_as_percent_of_the_mean_size": 16.1, "mean_absolute_difference_in_changes_between_members_as_percent_of_their_mean_size": 33.3}, "LDA against r²SCAN+rVV10": {"on_each_member's_sign": {"agree": 2, "disagree": 0}, "on_each_pair's_order": {"agree": 0, "disagree": 0, "too_close_to_tell": 1}, "mean_difference": -0.57, "mean_absolute_difference_as_percent_of_the_mean_size": 9.9, "mean_absolute_difference_in_changes_between_members_as_percent_of_their_mean_size": 66.7}, "HSE06 against r²SCAN+rVV10": {"on_each_member's_sign": {"agree": 2, "disagree": 0}, "on_each_pair's_order": {"agree": 1, "disagree": 0}, "mean_difference": 0.94, "mean_absolute_difference_as_percent_of_the_mean_size": 16.4, "mean_absolute_difference_in_changes_between_members_as_percent_of_their_mean_size": 0.0}, "dielectric-dependent hybrid against r²SCAN+rVV10": {"on_each_member's_sign": {"agree": 2, "disagree": 0}, "on_each_pair's_order": {"agree": 1, "disagree": 0}, "mean_difference": 2.37, "mean_absolute_difference_as_percent_of_the_mean_size": 41.2, "mean_absolute_difference_in_changes_between_members_as_percent_of_their_mean_size": 33.3}}}]}